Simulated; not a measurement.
{"title": "Selective deposition: HfI₄ [hafnium tetraiodide] on a layer of the inhibitor Hacac [acetylacetone (enol)] on bare W(110)", "layer": {"each_molecule_binds_by": "Hacac → C₅H₇O₂* + ½ H₂", "molecules_in_the_full_cell": 4, "molecules_per_nm2": 2.7, "note": "The layer is taken as given here, whether or not it would form and last at a process's temperature."}, "notation": "A star marks what is bound to the surface, and an inhibitor's group is written as its formula in square brackets.", "series": [{"series": "Selective deposition: HfI₄ [hafnium tetraiodide] on a layer of Hacac [acetylacetone (enol)] on each surface", "what_changes": "the surface"}, {"series": "Selective deposition: each precursor on a layer of Hacac [acetylacetone (enol)] on bare W(110)", "what_changes": "the precursor"}, {"series": "Selective deposition: HfI₄ [hafnium tetraiodide] on a layer of each inhibitor on bare W(110)", "what_changes": "the inhibitor"}], "method": {"slab": "The slab was cut from the bulk crystal, with 4 atomic layers. The lowest 2 are held at the bulk's places. Its pattern was then repeated in a wider cell. Learned potentials proposed the layer's packing. For this record DFT relaxed all but the 42 held atoms of the slab's 140 (W₈₄C₂₀H₂₈O₈), in a periodic cell of 12.94 by 12.94 Å at 118° (1.48 nm²) that is 30 Å high. Those atoms and that height are the full layer's.", "dft": "Plane-wave PAW DFT, with a cutoff of 540 eV (around which the plane waves fade out), a 2×2 mesh of k-points shifted from Γ by 0.5 and 0.5 of a step, Gaussian smearing of 0.2 eV and a dipole correction. Each gas is one molecule in a box, at the same cutoff. Structures were converged on r²SCAN+rVV10's own forces, to 0.05 eV/Å, or at worst 0.1, unless a doubt says otherwise, by our optimiser, in which a learned potential only chooses the next point. Each energy is then a single point with a search for lower electronic states, magnetic ones included. The values in optB88-vdW and rev-vdW-DF2 are such single points on r²SCAN+rVV10's structures, and not those methods' own minima or saddles.", "search": "The structures were proposed by the potential PET-MAD (PET-MAD-S 1.6, learned from r²SCAN without spin), with D3(BJ) added. For binding, the whole precursor was dropped on the layer from up to 32 starts, and the lowest were briefly annealed with the layer. A reaction's own start counts as bound too, unless the potential's way in to it has a hump that would hinder it. A lower start behind such a hump is noted, or listed as a reaction if it binds by over 1.8 eV. Each search's energies count from the lowest, in DFT, of a few forms of the layer alone, among them any lower one that it had itself made. These reactions were searched, unless a note says otherwise: the sort that is fastest on the clean face and up to two others, at the roomiest places that the layer leaves, and the likeliest of a few sorts of attack on the inhibitor. For each, the precursor was lowered into the layer from up to 32 starts, held with its bonds half made, and annealed. The lowest structures were climbed to saddles, or scanned along those bonds. Where the top was low, the precursor was also drawn back out by stages, to look for a higher point on its way in. DFT then converged the best path's top and its products, but didn't follow the path between them. A saddle has a negative curvature in DFT along the reacting bonds, and may have soft unstable motions besides. Where none was reached, the top is a structure that springs held, without the springs' energy, which can lie above or below the true saddle. Where the way in has a top too, the values are for the one whose free energy at 500 K is estimated to be higher, and each rate takes whichever is higher by its own method and temperature. A second learned potential also annealed some of the best structures, and its structure is used where DFT found that clearly lower. A lower pose or path, or another reaction altogether, may exist.", "warnings": "The optimiser's points go through the program's interface for dynamics, which can warn of a trajectory's energy whenever the search jumps to an unrelated structure. A real change of electronic state at a given structure shows against its single point, and is then listed as a doubt.", "states": "All of these are r²SCAN+rVV10's, unless a key names another method. An atom's number is its place in the cell, and a bonded neighbour is any atom within about 1.3 times the sum of the covalent radii, which at a saddle can be a mere contact. Energies count from the surface before the step, with any arriving gas far away. The dipole is the whole cell's, and is positive where its positive end is on top. The room above a site is the mean distance to the inhibitors' nearest heavy atom from points 1.5, 3 and 4.5 Å above it, each counted up to 6 Å. Positions are those of the precursor and the atoms that hold it, with the vacuum along +z.", "rates": "Rates are by transition-state theory, from each named method's energies on r²SCAN+rVV10's structures, with a value for each temperature. The spread is the range of the methods' logarithms. rev-vdW-DF2 and optB88-vdW are close kin, so their agreement shows little. Gases are ideal, with their translation, rigid rotation, symmetry number and spin. Vibrations from the clean face are r²SCAN+rVV10's harmonic ones for the same sort of state without the inhibitor, so they leave out any entropy that crowding takes. Estimated vibrations come from a rule of ours, which turns a gas's rigid motions into soft vibrations and is fitted to calculated ones, so their prefactors are only typical ones. On 919 calculated states, most of them outside that fit, it misses the free energy's thermal part by 12% on average (about 13-fold in a rate at 280 °C), and by far more with bulky ligands, so it's shifted to match a like calculated state where there is one. Every site is taken to cover 0.2 nm², to match the calculated one, to ignore its neighbours and to trap each molecule that strikes it while it's empty. Desorption follows from that by detailed balance. “At once” marks a constant over kT/h, about 10¹³ s⁻¹, where this theory fails and no spread is given. A reaction's rate is how fast an unreacted site is converted for good, if that were its only reaction. A product can fall back until its by-product leaves, or until a further step uses it up, which is assumed to take a second. Only the time that a site spends unreacted is counted, so a rate can exceed that step's. The rate includes the wait for a molecule, so it can't exceed the collisions, and methods that all reach that limit may still differ on the barrier. Tunnelling, other conformers and a weakly bound molecule's free gliding are left out, so the spread isn't the whole error. These are single steps on an ideal face, and not rates of growth."}, "known_errors": ["This method's transition states missed our check against measurements: r²SCAN+rVV10 put 18 of 19, mostly of small molecules on silicon and metals, lower against the gas than experiments do, and was off by 0.38 eV on average (76% of their mean size, or 3.7 decades in a rate at 250 °C), and rev-vdW-DF2 by 0.30 eV (59%). A second check judged r²SCAN+rVV10's mean errors by pass marks that we fixed beforehand. Its measurements are mostly of small molecules, and its desorptions mostly of weakly bound ones, near 200 K. The 55 free-energy barriers to desorption from metals were 22% off, mostly too high, which passes, but is no better than guessing one value for all (rev-vdW-DF2 was 30% off, mostly too low, and misses). Without Au and Ag r²SCAN+rVV10's error is 32%, which would miss. The 31 on bare oxides and graphite were 18% off, which passes (rev-vdW-DF2 was 29% off, and misses). The 20 prefactors of desorption were 1.5 decades off, mostly too high, which only just passes, but is no better than guessing one value for all. The 16 free-energy barriers to a first reaction on metals were 26% off, mostly too low, which misses (rev-vdW-DF2 was 26% off, mostly too low, and misses). The 14 free-energy barriers to a layer's decomposition on metals were 51% off, mostly too high, which misses, and is no better than guessing one value for all (rev-vdW-DF2 was 50% off, and misses). The worst was four times too high, in a perfect layer that left its fragments no free site, and 3 more layers gave no value. The 10 chances that a precursor reacts at a collision were 4.2 decades off, too high in 8, which misses, and is no better than guessing one value for all (rev-vdW-DF2 was 4.0 decades off, too high in 8, and misses). About half of those references are our estimates from the dose that saturates a face, whereas the calculation is for its best site. The 12 chances that H₂ or CH₄ reacts at a collision with a metal were 1.6 decades off, too high in 12, which passes (rev-vdW-DF2 was 1.0 decades off, too high in 10, and passes). The 43 full layers' densities were 27% off, which misses. On metals the outcome was right for 42 of 43 molecules that react on heating, and 18 of 27 that leave whole, which misses. Another 5 of its slowest cases hadn't ended. No rate was checked for a precursor of Mo, Ru or Hf, on a native oxide, or for any precursor on a layer.", "The layer is one packing in a small periodic cell, on an ideal slab, and a missing molecule repeats in every cell. A real layer has a range of gaps, and boundaries and dirt, and can spread aside to make room. A co-reactant can also change it, as by hydrolysing a silane's remaining ligands. So these numbers don't say whether a real film grows. No barrier in a layer has been checked against a measurement.", "Forty cases on layers were searched again, from another seed and with twice the effort. In r²SCAN+rVV10, 76 bound states moved by 0.06 eV on average (5% of the binding), and three were lower by 0.2 to 0.9 eV. 126 reactions' tops moved by 0.15 eV (13% of their mean distance from the gas's level): 12 were lower by 0.2 to 1.3 eV, and 14 higher by 0.2 to 1.0. So the fastest rate at 250 °C moved over a hundredfold on 17 of 75 faces. Both searches share their potentials and their rules for sites, and can miss the same path.", "Outside the rates, energies are electronic ones, extrapolated to no smearing, with no zero-point, thermal or entropy terms and no spin–orbit coupling. They hold for this slab and coverage, and the slab's size wasn't varied for this case.", "These are calculated steps on ideal slabs, and no forecast of whether or where a film grows, even where the methods agree. A rule that we built on such steps called 22 of 50 published cases of selective deposition rightly (44%), where always saying “no selectivity” gets 25."], "on_the_full_layer": {"the_layer_alone": {"room_above_the_roomiest_site_Å": 2.2, "work_function_eV": 3.41, "dipole_e_Å": 1.35}, "binding": {"value": {"quantity": "adsorption energy of the whole precursor, which is negative where it binds", "eV": {"r²SCAN+rVV10": -0.57, "optB88-vdW": -0.68, "rev-vdW-DF2": -0.48}, "agreement": "The slab's 3 methods with dispersion agree on the sign, and span 0.20 eV, or 35% of r²SCAN+rVV10's value."}, "held_by": "no bond or hydrogen bond, going by distances", "shortest_distances_Å": {"its Hf to an inhibitor's H": 2.83}, "height_of_its_Hf_above_the_undisturbed_layer's_highest_heavy_atom_Å": 3.2, "bader_charge_of_the_bound_molecule_e": 0.02}, "reactions": [{"sort": "scission of its Hf–I bond", "equation": "HfI₄ → HfI₃* + I*"}, {"sort": "an attack at the O that anchors the inhibitor, with a ligand going to the face's W", "equation": "[C₅H₇O₂]* + HfI₄ → I* + [C₅H₇O₂]HfI₃*", "outcome": "DFT converged a saddle, which in the learned potential leads from the whole precursor to the products. On the way in between the inhibitors, the potential found no hump that lay above both its own top of the reaction and a level 1.1 eV under the gas.", "values": [{"quantity": "energy of the saddle, from the layer and the gas apart", "eV": {"r²SCAN+rVV10": 0.91, "optB88-vdW": 0.87, "rev-vdW-DF2": 1.08}, "agreement": "The slab's 3 methods with dispersion agree on the sign, and span 0.21 eV, or 23% of r²SCAN+rVV10's value."}, {"quantity": "barrier, from the bound precursor to the saddle", "eV": {"r²SCAN+rVV10": 1.48, "optB88-vdW": 1.55, "rev-vdW-DF2": 1.55}, "agreement": "The slab's 3 methods with dispersion span 0.07 eV, or 5% of r²SCAN+rVV10's value."}, {"quantity": "reaction energy with all the products on the surface, from the layer and the gas apart", "eV": {"r²SCAN+rVV10": -0.25, "optB88-vdW": -0.3, "rev-vdW-DF2": -0.15}, "agreement": "The slab's 3 methods with dispersion agree on the sign, and span 0.15 eV, or 60% of r²SCAN+rVV10's value."}], "states": [{"state": "the reaction's top", "energy_eV": 0.91, "lengths_Å": {"Hf141–O105": 2.85, "Hf141–I142": 2.75, "I142–W75": 2.92}, "height_of_its_Hf_above_the_undisturbed_layer's_highest_heavy_atom_Å": 1.4, "bonded_neighbours_Å": {"W75": "10 W at 2.68 to 3.13, I142 2.92", "O105": "C103 1.30, W76 2.33", "Hf141": "H92 2.30, I144 2.70, I143 2.70, I145 2.75, I142 2.75", "I142": "Hf141 2.75, W75 2.92"}, "bader_charges_e": {"W75": 0.09, "O105": -1.27, "Hf141": 2.03, "I142": -0.47}, "work_function_eV": 4.0, "dipole_e_Å": 0.87}, {"state": "the products on the surface", "energy_eV": -0.25, "lengths_Å": {"Hf141–O105": 1.89, "Hf141–I142": 5.46, "I142–W75": 2.8}, "height_of_its_Hf_above_the_undisturbed_layer's_highest_heavy_atom_Å": 2.7, "bonded_neighbours_Å": {"W75": "10 W at 2.63 to 3.14, I142 2.80", "O105": "C103 1.36, Hf141 1.89", "Hf141": "O105 1.89, I143 2.68, I144 2.68, I145 2.69", "I142": "W75 2.80, W76 2.83, W80 3.07"}, "bader_charges_e": {"W75": 0.1, "O105": -1.23, "Hf141": 2.17, "I142": -0.39}, "work_function_eV": 3.72, "dipole_e_Å": 1.1}], "positions_Å": {"the reaction's top": "W75 4.44 10.36 12.64; W76 4.32 13.09 12.70; H92 6.48 12.05 15.75; C103 4.01 14.42 15.40; O105 4.66 13.38 14.98; Hf141 4.96 12.01 17.47; I142 3.95 10.36 15.51; I143 2.92 11.77 19.22; I144 6.53 10.15 18.64; I145 6.29 14.27 18.30"}}], "rates": {"celsius": [150, 250, 350], "gas_pressure_Pa": 10, "log10_collisions_with_a_site_per_second": [4.0, 3.9, 3.9], "the_whole_molecule": {"vibrations": "estimated", "entropy_of_adsorption_J_per_mol_K_at_250_C_and_1_bar": -193, "desorption": {"log10_rate_constant_per_second": {"r²SCAN+rVV10": [12.3, "at once", "at once"], "rev-vdW-DF2": ["at once", "at once", "at once"], "optB88-vdW": [11.0, 12.4, "at once"]}}, "log10_share_of_sites_taken_if_it_did_not_react": {"r²SCAN+rVV10": [-8.3, -9.4, -10.2], "rev-vdW-DF2": [-9.5, -10.4, -10.9], "optB88-vdW": [-7.1, -8.4, -9.3], "spread": [2.4, 2.0, 1.6]}}, "reactions": [{"equation": "HfI₄ → HfI₃* + I*"}, {"equation": "[C₅H₇O₂]* + HfI₄ → I* + [C₅H₇O₂]HfI₃*, where the inhibitor's group is in square brackets", "note": "By r²SCAN+rVV10 at 250 °C its product mostly falls back, so its rate rests on the assumed further step, and would be higher if that is quicker.", "vibrations": "estimated", "over_its_transition_state_from_the_bound_molecule": {"log10_prefactor_per_second_at_250_C": 12.1, "arrhenius_activation_energy_eV_at_250_C": {"r²SCAN+rVV10": 1.48, "rev-vdW-DF2": 1.55, "optB88-vdW": 1.55}, "log10_rate_constant_per_second": {"r²SCAN+rVV10": [-5.5, -2.2, 0.1], "rev-vdW-DF2": [-6.4, -2.8, -0.4], "optB88-vdW": [-6.3, -2.8, -0.4], "spread": [0.9, 0.6, 0.5]}}, "log10_reverse_rate_constant_per_second": {"r²SCAN+rVV10": [-1.5, 1.1, 2.9], "rev-vdW-DF2": [-2.3, 0.4, 2.3], "optB88-vdW": [-1.7, 1.0, 2.8], "spread": [0.8, 0.7, 0.6]}, "log10_rate_of_first_reaching_its_product_per_site_per_second": {"r²SCAN+rVV10": [-13.8, -11.6, -10.0], "rev-vdW-DF2": [-15.8, -13.2, -11.4], "optB88-vdW": [-13.4, -11.2, -9.7], "spread": [2.4, 2.0, 1.7]}, "log10_rate_per_site_per_second_if_it_were_the_only_reaction": {"r²SCAN+rVV10": [-13.9, -12.7, -12.9], "rev-vdW-DF2": [-15.8, -13.8, -13.7], "optB88-vdW": [-13.4, -12.2, -12.5], "spread": [2.4, 1.6, 1.2]}}]}}, "on_the_layer_with_one_molecule_missing": {"the_layer_alone": {"room_above_the_roomiest_site_Å": 3.9, "work_function_eV": 3.65, "dipole_e_Å": 1.14}, "binding": {"value": {"quantity": "adsorption energy of the whole precursor, which is negative where it binds", "eV": {"r²SCAN+rVV10": -3.72, "optB88-vdW": -3.03, "rev-vdW-DF2": -3.22}, "agreement": "The slab's 3 methods with dispersion agree on the sign, and span 0.69 eV, or 19% of r²SCAN+rVV10's value."}, "held_by": "bonding of its Hf to the face's W and bonding of its I to the face's W", "shortest_distances_Å": {"its Hf to the face's W": 2.82}, "height_of_its_Hf_above_the_undisturbed_layer's_highest_heavy_atom_Å": -1.0, "bader_charge_of_the_bound_molecule_e": -0.45}, "reactions": [{"sort": "scission of its Hf–I bond", "equation": "HfI₄ → HfI₃* + I*", "outcome": "DFT converged a saddle, which in the learned potential leads from the whole precursor to the products. On the way in between the inhibitors, the potential found no hump that lay above both its own top of the reaction and a level 1.1 eV under the gas.", "values": [{"quantity": "energy of the saddle, from the layer and the gas apart", "eV": {"r²SCAN+rVV10": -3.01, "optB88-vdW": -2.49, "rev-vdW-DF2": -2.53}, "agreement": "The slab's 3 methods with dispersion agree on the sign, and span 0.52 eV, or 17% of r²SCAN+rVV10's value."}, {"quantity": "barrier, from the bound precursor to the saddle", "eV": {"r²SCAN+rVV10": 0.7, "optB88-vdW": 0.55, "rev-vdW-DF2": 0.69}, "agreement": "The slab's 3 methods with dispersion span 0.15 eV, or 21% of r²SCAN+rVV10's value."}, {"quantity": "that top less the same reaction's on the clean face, each from its own reactants apart, in its own cell and at its own best site, which needn't be the same one", "eV": {"r²SCAN+rVV10": 2.18, "optB88-vdW": 1.98, "rev-vdW-DF2": 2.17}, "agreement": "The slab's 3 methods with dispersion agree on the sign, and span 0.20 eV, or 9% of r²SCAN+rVV10's value."}, {"quantity": "reaction energy with all the products on the surface, from the layer and the gas apart", "eV": {"r²SCAN+rVV10": -3.14, "optB88-vdW": -2.61, "rev-vdW-DF2": -2.66}, "agreement": "The slab's 3 methods with dispersion agree on the sign, and span 0.53 eV, or 17% of r²SCAN+rVV10's value."}], "states": [{"state": "the reaction's top", "energy_eV": -3.01, "lengths_Å": {"Hf127–I129": 4.15, "Hf127–W82": 3.0, "I129–W65": 3.1}, "height_of_its_Hf_above_the_undisturbed_layer's_highest_heavy_atom_Å": -0.5, "bonded_neighbours_Å": {"W65": "10 W at 2.64 to 3.24, I129 3.10, Hf127 3.27", "W82": "O101 2.22, 10 W at 2.64 to 3.21, Hf127 3.00", "Hf127": "O101 1.95, I131 2.76, I130 2.80, I128 2.86, W82 3.00, W64 3.26, W65 3.27", "I129": "W70 2.74, W71 2.84, W65 3.10, W75 3.29"}, "bader_charges_e": {"W65": -0.03, "W82": 0.1, "Hf127": 1.96, "I129": -0.37}, "work_function_eV": 4.34, "dipole_e_Å": 0.59}, {"state": "the products on the surface", "energy_eV": -3.14, "lengths_Å": {"Hf127–I129": 4.88, "Hf127–W82": 3.0, "I129–W65": 3.7}, "height_of_its_Hf_above_the_undisturbed_layer's_highest_heavy_atom_Å": -0.5, "bonded_neighbours_Å": {"W65": "10 W at 2.66 to 3.22, Hf127 3.31", "W82": "O101 2.22, 10 W at 2.65 to 3.21, Hf127 3.00", "Hf127": "O101 1.94, I131 2.75, I130 2.78, I128 2.84, W82 3.00, W64 3.24, W65 3.31", "I129": "W70 2.81, W75 2.87, W71 2.91"}, "bader_charges_e": {"W65": -0.03, "W82": 0.09, "Hf127": 1.95, "I129": -0.39}, "work_function_eV": 4.31, "dipole_e_Å": 0.61}], "positions_Å": {"the reaction's top": "W64 2.33 3.77 12.75; W65 2.03 6.55 12.75; W69 4.82 4.96 12.67; W70 4.63 7.62 12.58; W71 1.90 9.28 12.68; W75 4.43 10.35 12.56; W82 -0.39 5.48 12.72; O101 -0.91 4.68 14.73; Hf127 0.89 5.01 15.40; I128 3.67 4.38 15.27; I129 3.37 8.31 14.92; I130 0.36 3.31 17.57; I131 0.95 7.00 17.32"}}], "not_searched": ["No further reaction was searched, since in the learned potential the precursor reacts freely with the face itself."], "note_on_the_rates": "The bound precursor hardly leaves at these temperatures, so its metal is taken up however slowly it then reacts.", "rates": {"celsius": [150, 250, 350], "gas_pressure_Pa": 10, "log10_collisions_with_a_site_per_second": [4.0, 3.9, 3.9], "the_whole_molecule": {"vibrations": "estimated", "entropy_of_adsorption_J_per_mol_K_at_250_C_and_1_bar": -212, "desorption": {"log10_prefactor_per_second_at_250_C": 18.8, "arrhenius_activation_energy_eV_at_250_C": {"r²SCAN+rVV10": 3.65, "rev-vdW-DF2": 3.16, "optB88-vdW": 2.97}, "log10_rate_constant_per_second": {"r²SCAN+rVV10": [-24.7, -16.4, -10.7], "rev-vdW-DF2": [-18.8, -11.6, -6.7], "optB88-vdW": [-16.5, -9.8, -5.2], "spread": [8.2, 6.6, 5.5]}}, "log10_share_of_sites_taken_if_it_did_not_react": {"r²SCAN+rVV10": [0.0, 0.0, 0.0], "rev-vdW-DF2": [0.0, 0.0, 0.0], "optB88-vdW": [0.0, 0.0, 0.0], "spread": [0.0, 0.0, 0.0]}}, "reactions": [{"equation": "HfI₄ → HfI₃* + I*", "note": "By r²SCAN+rVV10 at 150 °C its product mostly falls back, so its rate rests on the assumed further step, and would be higher if that is quicker, as when its parts move apart on the metal or one of them desorbs.", "vibrations": "from the clean face and estimated", "over_its_transition_state_from_the_bound_molecule": {"log10_prefactor_per_second_at_250_C": 13.1, "arrhenius_activation_energy_eV_at_250_C": {"r²SCAN+rVV10": 0.75, "rev-vdW-DF2": 0.74, "optB88-vdW": 0.59}, "log10_rate_constant_per_second": {"r²SCAN+rVV10": [4.2, 5.9, 7.1], "rev-vdW-DF2": [4.3, 6.0, 7.1], "optB88-vdW": [6.1, 7.4, 8.3], "spread": [1.9, 1.5, 1.2]}}, "log10_reverse_rate_constant_per_second": {"r²SCAN+rVV10": [10.8, 11.1, 11.3], "rev-vdW-DF2": [10.8, 11.1, 11.3], "optB88-vdW": [10.8, 11.0, 11.2], "spread": [0.0, 0.1, 0.1]}, "log10_rate_of_first_reaching_its_product_per_site_per_second": {"r²SCAN+rVV10": [3.8, 3.9, 3.9], "rev-vdW-DF2": [3.8, 3.9, 3.9], "optB88-vdW": [4.0, 3.9, 3.9], "spread": [0.2, 0.0, 0.0]}, "log10_rate_per_site_per_second": {"r²SCAN+rVV10": [-6.6, -5.2, -4.2], "rev-vdW-DF2": [-6.5, -5.1, -4.1], "optB88-vdW": [-4.7, -3.6, -2.9], "spread": [1.9, 1.6, 1.3]}}]}}, "run_times": ["annealing of the layer with the learned potential PET-MAD and D3(BJ), 2 runs (126 to 140 atoms): 385 to 416 s each on 16 vCPUs (AMD EPYC).", "search for the precursor's poses on the layer with the learned potential PET-MAD and D3(BJ), 2 runs (131 to 145 atoms): 404 to 519 s each on 16 vCPUs (AMD EPYC, Intel Xeon).", "search for the precursor's reaction in the layer with the learned potential PET-MAD and D3(BJ), 3 runs (131 to 145 atoms): 1,127 to 2,766 s each on 16 vCPUs (AMD EPYC, Intel Xeon).", "r²SCAN+rVV10 relaxation of a molecule in the DFT code, with the learned potential PET-MAD choosing the steps (5 atoms): 18 s on 8 vCPUs (AMD EPYC).", "r²SCAN+rVV10 single point of a molecule in the DFT code, with a search for lower electronic states (5 atoms): 34 s on 8 vCPUs (AMD EPYC).", "r²SCAN+rVV10 relaxation, with the learned potential PET-MAD choosing the steps, 10 runs (126 to 145 atoms): 63 to 1,216 s each on 16 vCPUs (AMD EPYC, Intel Xeon).", "anneals by molecular dynamics, and relaxations with a learned potential, and not DFT, 7 runs (131 to 145 atoms): 84 to 191 s each on one shared H100.", "r²SCAN+rVV10 single point, with a search for lower electronic states, 10 runs (126 to 145 atoms): 1,051 to 5,220 s each on 16 vCPUs (AMD EPYC, Intel Xeon).", "r²SCAN+rVV10 search for a saddle in the DFT code, with the learned potential PET-MAD choosing the steps, 5 runs (131 to 145 atoms): 511 to 2,815 s each on 16 vCPUs (AMD EPYC).", "rev-vdW-DF2 single point, with a search for lower electronic states, 10 runs (126 to 145 atoms): 479 to 4,047 s each on 16 vCPUs (AMD EPYC, Intel Xeon).", "optB88-vdW single point, with a search for lower electronic states, 10 runs (126 to 145 atoms): 459 to 2,601 s each on 16 vCPUs (AMD EPYC, Intel Xeon).", "rev-vdW-DF2 single point of a molecule in the DFT code, with a search for lower electronic states (5 atoms): 20 s on 8 vCPUs (AMD EPYC).", "optB88-vdW single point of a molecule in the DFT code, with a search for lower electronic states (5 atoms): 61 s on 8 vCPUs (Intel Xeon)."]}